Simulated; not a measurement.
{"formula": "Ti2Rh2BiSb", "space_group": "Pm", "property": "orbital make-up of the electronic states", "method": {"name": "r²SCAN, with Löwdin's projections of the states", "program": "our DFT code", "known_error": "In our tests on 61 crystals, our DFT code and VASP agreed within 0.05 eV on a centre and 1 point on a share nine times in ten, but another choice of orbitals often changes a share by 10 to 60% of itself, and typically moves a centre by 0.1 eV, or by 0.3 for an early metal's d and 0.7 for a metal's p."}, "notes": ["Our DFT code projects the states on free atoms' orbitals, made orthogonal by Löwdin's method, and our own script averages over energy, so counts and shares are approximate.", "A shell's centre is the mean energy of the middle 80% of its filled states, over all its element's atoms, and its marks are the means around their 10% and 90% points. Its count includes its share of the bonds, so a formally empty shell has one too.", "Energies are from the valence-band top, and states are counted down to −12 eV, or −17 for Ti 3d, Bi 6s, Bi 6p, Sb 5s and Sb 5p. A shell may have gaps between its marks, so its centre is a mean and needn't be a level. Weight in a distant band can pull a mark far out, and the centre too.", "The shares of the highest filled and the lowest empty state are means over any states that are degenerate with them. Those within 0.3 eV can differ, since a flatter band nearby can outweigh that state.", "The rest of the states lies in shells that aren't named, such as most elements' outer s, or in no orbital, as between the atoms. Most metals' empty p shells aren't projected on, so their neighbours' counts and shares take in part of that weight.", "These states are calculated without spin–orbit coupling, which would split Bi 6p and Sb 5p."], "caution": "The crystal's structure or ground state is in some doubt; see the notes after the results.", "structure": {"cell": {"a": 10.682, "b": 4.357, "c": 10.698, "beta": 109.5}, "sites": [["Ti", "1a", 0, 0, 0], ["Ti", "1a", 0.2458, 0, 0.7508], ["Ti", "1a", 0.4971, 0, 0.5032], ["Ti", "1a", 0.7474, 0, 0.2573], ["Ti", "1b", 0.1227, 0.5, 0.383], ["Ti", "1b", 0.3723, 0.5, 0.1274], ["Ti", "1b", 0.6205, 0.5, 0.8758], ["Ti", "1b", 0.8745, 0.5, 0.6264], ["Rh", "1a", 0.0021, 0, 0.7515], ["Rh", "1a", 0.2455, 0, 0.5073], ["Rh", "1a", 0.5026, 0, 0.2581], ["Rh", "1a", 0.747, 0, 0.002], ["Rh", "1b", 0.1241, 0.5, 0.1217], ["Rh", "1b", 0.368, 0.5, 0.8728], ["Rh", "1b", 0.6168, 0.5, 0.623], ["Rh", "1b", 0.8732, 0.5, 0.3848], ["Bi", "1a", 0.2477, 0, 0.2547], ["Bi", "1a", 0.4964, 0, 0.0033], ["Bi", "1a", 0.7483, 0, 0.7514], ["Bi", "1b", 0.8741, 0.5, 0.1305], ["Sb", "1a", 0.9971, 0, 0.5032], ["Sb", "1b", 0.1224, 0.5, 0.8755], ["Sb", "1b", 0.3715, 0.5, 0.6273], ["Sb", "1b", 0.6227, 0.5, 0.3788]], "relaxed_in": "r²SCAN", "starting_structure": "a calculated one from the Open Quantum Materials Database"}, "values": {"filled_shells": {"Ti 3d": {"electrons_per_atom": 2.8, "centre_eV": -1.69, "lower_mark_eV": -4.4, "upper_mark_eV": -0.4}, "Rh 4d": {"electrons_per_atom": 8.4, "centre_eV": -2.91, "lower_mark_eV": -4.5, "upper_mark_eV": -1.4}, "Bi 6s": {"electrons_per_atom": 1.6, "centre_eV": -11.54, "lower_mark_eV": -12.0, "upper_mark_eV": -8.0}, "Bi 6p": {"electrons_per_atom": 3.6, "centre_eV": -3.3, "lower_mark_eV": -5.2, "upper_mark_eV": -0.8}, "Sb 5s": {"electrons_per_atom": 1.5, "centre_eV": -10.1, "lower_mark_eV": -10.5, "upper_mark_eV": -6.4}, "Sb 5p": {"electrons_per_atom": 3.6, "centre_eV": -3.5, "lower_mark_eV": -5.3, "upper_mark_eV": -0.8}}, "shares_within_0.3_eV_of_the_valence_band_top_percent": {"Ti 3d": 79, "Bi 6p": 7, "Rh 4d": 4, "Sb 5p": 4, "the rest": 5}, "shares_within_0.3_eV_of_the_conduction_band_bottom_percent": {"Ti 3d": 79, "Rh 4d": 12, "Bi 6p": 4, "Sb 5p": 3, "Bi 6s": 1, "the rest": 2}, "shares_of_the_highest_filled_state_percent": {"Ti 3d": 89, "Bi 6p": 4, "Sb 5p": 1, "the rest": 6}, "shares_of_the_lowest_empty_state_percent": {"Ti 3d": 98, "the rest": 2}}, "ground_state": {"method": "r²SCAN", "program": "our DFT code", "energy_above_hull_meV_per_atom": 1, "magnetic_order": "none"}, "notes_on_the_results": {"notes": ["The remaining notes are on the crystal's structure and ground state.", "The ground state's band edges weren't searched for again with spin–orbit coupling, so its gap with that may be too wide.", "Without spin–orbit coupling, a narrow gap in r²SCAN of a compound of Sb, Te, Hg or Tl can be too wide as well as too narrow."]}, "run_times": {"this_property": ["Our DFT code, r²SCAN single point with density of states (24 atoms, 63 k-points, 468-point k-mesh for the density of states): 3.2 min on 16 vCPUs (AMD EPYC)."]}}